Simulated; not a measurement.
{"formula": "Sn5Te7", "space_group": "P-3m1", "property": "relaxed structure and formation energy", "method": {"name": "r²SCAN+rVV10", "program": "dft", "known_error": "On layered crystals in our tests, it missed measured formation enthalpies by 0.08 eV per atom and volumes by 1.9% on average. Its competing phases and elements may have used any of our builds. Put on one zero, their energies agreed within 0.13 meV per atom in nine of ten, but about one magnetic run in fifty ended in another state."}, "notes": ["A learned potential took the relaxation's first steps, and DFT finished it. No distortion of lower symmetry was looked for, except any that an order of spins or orbitals brings, so the crystal may be unstable against one.", "The values with spin–orbit coupling rest on a further run, with no atom moved. All the others leave it out.", "The hull is built from a list of measured and predicted phases of these elements, in the same method. Most of those were relaxed by a learned potential and then loosely by DFT, which in a few left the potential's cell as it was.", "The states at the Fermi level are averaged over about 0.1 eV.", "A label such as Sn1 counts that element's sites, in the structure's order.", "The formation energy is relative to grey Sn and trigonal Te.", "Our list of phases has no other structure of this formula, so none was compared."], "values": {"formation_energy_eV_per_atom": -0.245, "energy_above_hull_meV_per_atom": 0, "cohesive_energy_eV_per_atom": 3.15, "band_gap_eV": 0.0, "states_at_fermi_level_per_eV_per_atom": 0.48, "unenhanced_sommerfeld_coefficient_mJ_per_K2_per_mol_of_atoms": 1.14, "density_g_per_cm3": 6.49, "volume_Å3_per_atom": 31.7, "magnetic_order": "none", "formation_energy_with_spin_orbit_eV_per_atom": -0.24, "band_gap_with_spin_orbit_eV": 0.0, "states_at_fermi_level_with_spin_orbit_per_eV_per_atom": 0.46, "dimensions_of_bonding": 2, "is_polar": false, "nearest_neighbours_Å": {"Sn–Te": 2.96}, "neighbours": {"Sn1 and Sn2": "6 Te at 2.96 to 3.21 Å [SnTe₆ octahedron, angles 83 to 92°]", "Sn3": "6 Te (3 at 2.96 and 3 at 3.13 Å) [SnTe₆ octahedron, angles 86 to 92°]", "Te1 and Te4": "6 Sn at 3.07 to 3.21 Å", "Te2 and Te3": "3 Sn at 2.96 Å"}, "lowest_mixture_of_other_formulas": [{"formula": "Sn3Te4", "space_group": "R-3m", "share_of_atoms": 0.972, "formation_energy_eV_per_atom": -0.252, "structure_is_from": "Alexandria"}, {"formula": "Te", "share_of_atoms": 0.028}], "energy_above_that_mixture_meV_per_atom": 0}, "structure": {"cell": {"a": 4.265, "c": 24.149}, "sites": [["Sn", "1a", 0, 0, 0], ["Sn", "2d", "1/3", "2/3", 0.1615], ["Sn", "2d", "1/3", "2/3", 0.42], ["Te", "1b", 0, 0, 0.5], ["Te", "2c", 0, 0, 0.2293], ["Te", "2d", "1/3", "2/3", 0.6482], ["Te", "2d", "1/3", "2/3", 0.9241]], "relaxed_in": "r²SCAN+rVV10", "before_relaxation": {"source": "a guess, made by putting other elements into another crystal's structure, and relaxing or resizing it with learned potentials", "space_group": "P-3m1", "cell": {"a": 4.346, "c": 23.874}, "sites": [["Sn", "1a", 0, 0, 0], ["Sn", "2d", "1/3", "2/3", 0.1623], ["Sn", "2d", "1/3", "2/3", 0.418], ["Te", "1b", 0, 0, 0.5], ["Te", "2c", 0, 0, 0.2286], ["Te", "2d", "1/3", "2/3", 0.6491], ["Te", "2d", "1/3", "2/3", 0.9257]]}}, "notes_on_the_results": {"notes": ["Through its 6 Te, Sn1 shares edges with 12 Sn, and corners with 6 Sn (Sn–Te–Sn 177°). Through their 6 Te, Sn2 and Sn3 each share edges with 9 Sn, and corners with 3 Sn (Sn–Te–Sn 177 to 180°).", "The strongest bonds, judged by their lengths, form layers, and the shortest contact between those is Te–Te at 3.85 Å.", "The relaxed crystal is itself among the listed phases, one built by analogy with a form of Sn₄SbTe₇.", "No moments survive from a start with parallel spins."]}, "run_times": {"relaxation_and_ground_state": ["The learned potential PET-MAD, first guess at the structure, which DFT may not use (12 atoms): 13 s on 4 vCPUs (Intel Xeon).", "r²SCAN+rVV10 single point, 2 runs (12 atoms): 15 s (144 k-points, light settings) and 16 s (27 k-points, spin-polarised) on 4 vCPUs (AMD EPYC).", "r²SCAN+rVV10 single point (12 atoms, 144 k-points, spin-polarised, light settings): 11 s on 16 vCPUs (AMD EPYC).", "r²SCAN+rVV10 relaxation, 2 runs (12 atoms): 11 s (288 k-points, 4 steps) and 18 s (144 k-points, 7 steps) on 16 vCPUs (AMD EPYC).", "r²SCAN+rVV10 single point with band energies (12 atoms, 144 k-points, bands at 100 k-points): 16 s on 16 vCPUs (AMD EPYC).", "r²SCAN+rVV10 single point with density of states (12 atoms, 98 k-points, 784-point k-mesh for the density of states): 12 s on 16 vCPUs (AMD EPYC).", "r²SCAN+rVV10+SOC single point with density of states (12 atoms, 98 k-points, 784-point k-mesh for the density of states): 37 s on 16 vCPUs (AMD EPYC).", "Together these used 31 vCPU-minutes."]}}